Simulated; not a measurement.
{"material": "amorphous Zr₇₀Y₂₁Hf₉ oxide", "nominal_atomic_percent": {"Hf": 3.11, "O": 65.46, "Y": 7.25, "Zr": 24.18}, "how_its_cells_were_made": "The learned potential PET-MAD-S 1.6 cooled 6 melts of about 100 atoms (starting temperature 3700 to 4200 K) at 82 to 260 K/ps, with its pressure corrected to DFT's, to 45% of their starting temperature, and then to 300 K in a few ps. VASP, in r²SCAN+rVV10 without spin, then relaxed each glass's atoms and volume at 0 K. Springs kept the hot anions from pairing. So fast a quench leaves more disorder than a real glass has, and the composition may really crystallise or unmix.", "cell": "Number 1 of 6. One cell's values scatter about the glass's.", "atoms_in_the_cell": {"Hf": 3, "O": 66, "Y": 8, "Zr": 24}, "structure": {"method": "A learned potential's quench, last relaxed in r²SCAN+rVV10 by our DFT code.", "cubic_cell_side_angstrom": 10.861, "positions_angstrom": {"Hf": [[3.75, 9.38, 4.41], [9.27, 5.29, 2.73], [3.54, 2.07, 10.68]], "O": [[5.56, 9.78, 10.23], [4.03, 10.67, 2.78], [2.26, 6.08, 6.93], [5.95, 2.37, 6.55], [2.26, 0.06, 7.55], [7.15, 4.81, 6.1], [4.73, 5.26, 6.81], [7.97, 9.34, 4.16], [0.73, 8.1, 3.48], [3.2, 8.19, 0.26], [7.32, 1.45, 3.7], [8.16, 7.46, 5.86], [8.03, 2.26, 0.73], [6.37, 7.65, 7.74], [3.53, 0.17, 0.07], [1.57, 9.88, 1.69], [10.01, 2.13, 8.94], [10.26, 3.76, 1.37], [0.52, 1.57, 3.35], [5.99, 8.32, 2.23], [7.11, 10.44, 7.65], [2.48, 3.32, 1.14], [5.02, 2.35, 1.26], [10.39, 5.45, 9.9], [9.58, 10.59, 2.19], [9.76, 5.53, 7.22], [5.18, 7.7, 5.12], [3.68, 7.41, 8.86], [0.12, 8.37, 0.11], [4.41, 4.43, 9.33], [5.21, 10.77, 5.01], [3.06, 2.56, 6.69], [7.35, 4.9, 8.9], [1.01, 8.53, 8.45], [1.38, 4.07, 4.64], [2.02, 5.56, 9.61], [6.36, 10.82, 1.7], [0.08, 6.19, 1.55], [5.69, 3.67, 3.86], [7.89, 8.29, 0.39], [3.76, 5.5, 3.99], [2.64, 8.27, 5.74], [0.49, 1.86, 6.18], [5.09, 5.26, 1.28], [0.17, 7.6, 6.22], [8.95, 7.52, 2.51], [8.72, 2.3, 6.33], [3.58, 2.34, 3.58], [2.57, 5.85, 1.35], [10.27, 5.9, 4.36], [10.42, 9.83, 5.0], [7.17, 5.81, 3.33], [8.47, 10.5, 9.8], [7.41, 2.33, 8.93], [2.11, 10.63, 4.77], [8.26, 5.49, 0.83], [0.86, 4.09, 7.62], [3.36, 8.21, 2.85], [8.94, 7.61, 8.97], [8.94, 3.63, 3.9], [2.18, 2.79, 9.37], [4.42, 9.43, 7.31], [10.3, 10.61, 7.64], [5.8, 7.08, 10.44], [1.0, 0.21, 9.83], [4.89, 1.85, 9.11]], "Y": [[8.84, 3.65, 10.16], [1.67, 6.37, 4.72], [6.58, 1.04, 10.59], [2.98, 9.54, 9.26], [4.49, 0.78, 7.04], [9.28, 1.95, 2.42], [10.32, 3.88, 5.84], [6.69, 9.17, 5.92]], "Zr": [[2.85, 4.27, 7.81], [7.87, 9.45, 2.23], [1.06, 4.7, 0.46], [10.46, 9.82, 9.58], [5.68, 5.63, 4.75], [6.99, 8.79, 9.36], [0.52, 6.35, 8.09], [8.59, 1.01, 7.86], [1.6, 7.88, 1.64], [9.61, 7.96, 4.57], [7.26, 2.92, 5.06], [1.92, 2.17, 4.77], [9.51, 7.02, 0.12], [3.88, 4.13, 2.5], [4.5, 9.45, 1.29], [5.96, 3.67, 8.15], [0.55, 10.43, 3.22], [6.61, 6.58, 1.4], [3.93, 6.2, 10.49], [5.37, 1.3, 3.06], [7.96, 6.28, 7.49], [0.98, 1.68, 8.15], [4.12, 7.37, 7.01], [0.96, 9.54, 6.45]]}}, "density": {"method": "The volume that VASP's r²SCAN+rVV10 gave after the learned potential's quench.", "known_error": "It was 4% from the measured density (root mean square) in 45 oxide glasses and dense films.", "g_per_cm3": 5.82}, "thermal_conductivity": {"method": "Calculated by the harmonic theory of Allen and Feldman, in r²SCAN+rVV10 without spin, by our plane-wave PAW DFT code. That relaxed the cell's atoms again at its volume, to 0.003 eV/Å, and found its force constants by perturbation theory, at 500 eV and Γ. They were interpolated to 4×4×4 wavevectors, with the long-ranged forces of the Born charges. A mode's diffusivity sums its couplings to the others by the heat flux, and we gave that sum's delta function a Gaussian's standard deviation of 1.1 meV, which is four spacings of the lower half of the modes. The modes have Bose–Einstein statistics, and the structure is frozen at every temperature. Anharmonicity, the long free paths of sound waves, any electrons' heat and a film's interfaces are left out.", "known_error": "It usually reads low, and it failed its check on films. For about 55 bulk oxide glasses at room temperature, it gave a median 0.8 of the measured value, and 0.65 to 1.1 for eight in ten. About a quarter of those were measured as diffusivities, which we multiplied by our own heat capacities. For 19 oxide and nitride films the median was 0.8 too, but that range was 0.5 to 1.6, and it predicted the changes between one laboratory's films no better than assuming none. In–Zn and In–Ga–Zn oxides read 0.45 to 0.75, and no oxide of Hf or Zr could be checked. Other temperatures are nearly unchecked, and the cold values can be much lower still, as Si₃N₄'s was at 100 K.", "at_300_k_w_per_m_k": 0.969, "along_x_y_and_z_at_300_k_w_per_m_k": [1.02, 0.96, 0.927], "by_temperature_w_per_m_k": {"100 K": 0.471, "150 K": 0.669, "200 K": 0.808, "250 K": 0.903, "300 K": 0.969, "400 K": 1.05, "500 K": 1.09, "600 K": 1.12}}, "dielectric_response": {"method": "Perturbation theory in r²SCAN+rVV10 by our DFT code, on a shifted 2×2×2 mesh, with the ions' part from the harmonic modes at Γ. One soft mode can dominate that part in a cell.", "known_error": "These weren't themselves checked against measurements. In 356 oxide cells both constants were a median 2% above those of a method in VASP, whose static constant erred by about 25% against measured oxides. That one was 1.6 to 1.8 times too high for five of nine films with much La or Zr, and only 0.4 to 0.6 of the four highest measured constants, those of Nb₂O₅, SrTa₂O₆, LaLuO₃ and a bismuth borate.", "electronic_dielectric_constant": 4.54, "static_dielectric_constant": 24.8, "mean_born_charges_e": {"Hf": 4.91, "O": -2.55, "Y": 3.95, "Zr": 5.08}}, "notes_on_the_results": {"remarks": ["3 of the 6 melts showed Bragg peaks at first, and ended amorphous only when cooled again, faster."]}, "run_times": ["r²SCAN+rVV10 relaxation, perturbation theory with a field and Allen–Feldman sums in our DFT code (101 atoms): 651 s on 16 vCPUs (AMD EPYC)."]}